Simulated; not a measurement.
{"formula": "Zr4InPN2", "space_group": "P-6m2", "property": "relaxed structure and formation energy", "method": {"name": "r²SCAN", "program": "dft", "known_error": "On compounds other than oxides and halides in our tests, it missed measured formation enthalpies by 0.06 eV per atom and volumes by 1.6% on average. Its competing phases and elements may have used any of our builds. Put on one zero, their energies agreed within 0.13 meV per atom in nine of ten, but about one magnetic run in fifty ended in another state."}, "notes": ["A learned potential took the relaxation's first steps, and DFT finished it. No distortion of lower symmetry was looked for, except any that an order of spins or orbitals brings, so the crystal may be unstable against one.", "The hull is built from a list of measured and predicted phases of these elements, in the same method. Most of those were relaxed by a learned potential and then loosely by DFT, which in a few left the potential's cell as it was.", "In our tests the cohesive energies of 22 transition metals missed by 0.4 eV per atom on average, and a compound carries its elements' errors in proportion.", "The states at the Fermi level are averaged over about 0.1 eV.", "A label such as Zr1 counts that element's sites, in the structure's order.", "Our list of phases has no other structure of this formula, so none was compared."], "values": {"formation_energy_eV_per_atom": -1.435, "energy_above_hull_meV_per_atom": 56, "cohesive_energy_eV_per_atom": 6.2, "band_gap_eV": 0.0, "states_at_fermi_level_per_eV_per_atom": 0.29, "unenhanced_sommerfeld_coefficient_mJ_per_K2_per_mol_of_atoms": 0.68, "density_g_per_cm3": 6.83, "volume_Å3_per_atom": 16.38, "magnetic_order": "none", "dimensions_of_bonding": 3, "is_polar": false, "nearest_neighbours_Å": {"Zr–N": 2.28, "Zr–P": 2.63, "Zr–In": 3.13}, "neighbours": {"Zr1": "3 N at 2.32 Å, 3 P at 2.63 Å and 10 Zr (3 at 3.14, 6 at 3.36 and 1 at 3.56 Å) [ZrN₃P₃ octahedron, angles 79 to 94°]", "Zr2": "3 N at 2.28 Å, 3 In at 3.13 Å and 9 Zr (3 at 3.14 and 6 at 3.36 Å)", "In": "6 Zr at 3.13 Å and 6 In at 3.36 Å [anticuboctahedron]", "P": "6 Zr at 2.63 Å", "N": "6 Zr (3 at 2.28 and 3 at 2.32 Å)"}, "lowest_mixture_of_other_formulas": [{"formula": "InZr4N3", "space_group": "P6_3/mmc", "share_of_atoms": 0.5, "formation_energy_eV_per_atom": -1.591, "structure_is_from": "OQMD"}, {"formula": "ZrP", "space_group": "P6_3/mmc", "share_of_atoms": 0.25, "formation_energy_eV_per_atom": -1.557, "structure_is_from": "the Materials Project"}, {"formula": "Zr2InN", "space_group": "P6_3/mmc", "share_of_atoms": 0.25, "formation_energy_eV_per_atom": -1.223, "structure_is_from": "the Materials Project"}], "energy_above_that_mixture_meV_per_atom": 56}, "structure": {"cell": {"a": 3.358, "c": 13.413}, "sites": [["Zr", "2g", 0, 0, 0.3673], ["Zr", "2h", "1/3", "2/3", 0.1832], ["In", "1a", 0, 0, 0], ["P", "1d", "1/3", "2/3", 0.5], ["N", "2i", "2/3", "1/3", 0.2721]], "relaxed_in": "r²SCAN", "before_relaxation": {"source": "a calculated one from the Open Quantum Materials Database", "space_group": "P-6m2", "cell": {"a": 3.361, "c": 13.462}, "sites": [["Zr", "2g", 0, 0, 0.3668], ["Zr", "2h", "1/3", "2/3", 0.1818], ["In", "1a", 0, 0, 0], ["P", "1d", "1/3", "2/3", 0.5], ["N", "2i", "2/3", "1/3", 0.2702]]}}, "notes_on_the_results": {"notes": ["Through its 3 P and 3 N, Zr1 shares a face with 1 Zr, edges with 9 Zr, and corners with 9 Zr (Zr–N/P–Zr 137 to 178°). Through its 3 N, Zr2 shares edges with 3 Zr, and corners with 9 Zr (Zr–N–Zr 95 to 178°). That count leaves out In.", "The formation energy is relative to ω-Zr (lower in r²SCAN than its usual form), tetragonal In, black P (measured enthalpies usually start from red P or else from white P, which lies higher) and N₂ molecules.", "No lower state came from starting with parallel spins.", "Its electrons could fill whole bands, but these overlap the next by at least 0.81 eV."]}, "run_times": {"relaxation_and_ground_state": ["The learned potential PET-MAD, first guess at the structure, which DFT may not use (8 atoms): 12 s on 4 vCPUs (AMD EPYC).", "r²SCAN single point, 5 runs (8 atoms): from 10 s (98 k-points, spin-polarised) to 18 s (900 k-points) on 4 vCPUs (AMD EPYC), summing to 64 s.", "r²SCAN relaxation (8 atoms, 363 k-points, 4 steps): 13 s on 4 vCPUs (AMD EPYC).", "r²SCAN single point with band energies, 3 runs (8 atoms, 432 k-points): from 11 s (bands at 24 k-points) to 20 s (bands at 150 k-points) on 4 vCPUs (AMD EPYC), summing to 47 s.", "r²SCAN single point with band energies (8 atoms, 432 k-points, bands at 456 k-points): 12 s on 16 vCPUs (AMD EPYC).", "Together these used 12 vCPU-minutes."]}}